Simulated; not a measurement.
{"material": "amorphous SiO₂/largely crystalline HfO₂ with an oxide layer of 75% La and 25% Rb", "family": "dipole layers between amorphous silica and largely crystalline hafnia", "design": {"dopant": "Rb", "codopant": "La", "share": 75}, "added_cations_1e14_per_cm2": {"La": 5.44, "Rb": 1.81}, "method": "Learned potentials made this structure. NEP89 quenched the two films, and PET-MAD relaxed them, and then, with every mass set to 25 u, melted the middle of the stack at 5000 K, held it at 3200 K for 4.5 ps, cooled it to 1400 K in 9 ps and then to 100 K, and relaxed it. r²SCAN at 500 eV (PAW, Γ point, dipole correction) then relaxed it for up to 12 steps, towards 0.12 eV/Å. Atoms tagged 0 stayed where the potentials put them, and those tagged 2 moved as one body. The undoped stacks' and crystalline oxides' values were calculated beforehand in the DFT code, with the same PAW files. A threshold shift is the vacuum step of a blank, which is the same stack with a layer of HfO₂, less this stack's.", "check_against_measurements": "This method missed its check: for six elements, differences between mean shifts were 0.32 V off, where 0.25 was allowed and predicting no change gives 0.44. That supports a large change's direction, and not its size. The other quantities are unchecked. No measured shift was compared for Rb.", "limits": "There is no silicon channel, gate metal or fixed charge, and the layer was put at the interface by hand. The potentials have no explicit long-range electrostatics. PET-MAD's energies favour large dipoles more than r²SCAN's do, so it probably exaggerates differences between layers. The slab's free faces can set its gap. The melt's height is fixed by an assumed volume for each oxide, which the added thickness mostly repeats.", "note": "This is one small glass. Its step scatters from glass to glass by 0.6 to 1.2 V, depending on the layer, so only the mean of many is a prediction. A state's shares are as the DFT code divides it among the atoms, and another division would give other shares.", "zero_of_the_shifts": "The blank only adds HfO₂ to HfO₂, which should shift nothing, yet its vacuum step lies 0.26 ± 0.05 V from that of the stack with no layer, for an unknown cause. So the zero of these shifts is unsure by about that much, and those from the blank were mostly more negative than the measured ones.", "threshold_shift_of_all_cells_V": {"mean": -1.153, "standard_error": 0.085, "cells": 126, "mean_from_the_stack_with_no_layer": -0.885}, "r2SCAN": {"vacuum_step_hafnia_less_silica_eV": 0.852, "slab_gap_eV": 3.999, "highest_filled_state_shares": {"Si": 0.0, "O": 0.94, "Hf": 0.03, "Rb": 0.0, "La": 0.02}, "lowest_empty_state_shares": {"Si": 0.31, "O": 0.64, "Hf": 0.01, "Rb": 0.02, "La": 0.02}, "threshold_shift_V": -1.249, "largest_force_left_eV_per_angstrom": 0.041, "dopants": {"La": {"effective_coordination_number": 5.62, "oxygen_bond_angstrom": 2.419, "share_of_its_oxygens_on_Si": 0.48, "share_of_its_oxygens_on_Hf": 0.67}, "Rb": {"effective_coordination_number": 7.18, "oxygen_bond_angstrom": 2.987, "share_of_its_oxygens_on_Si": 0.67, "share_of_its_oxygens_on_Hf": 0.47}}, "Si_O_Si_bridges": 40, "oxygens_on_one_Si": 15, "O_O_bonds": 0}, "structure_from_the_learned_potentials": {"cell_angstrom": [10.5, 10.5, 30.0], "elements": "Si O O Si Si Si Si O O Si Si O Si O O O O O O Si O O Si O O O O Si O Si O Si O O O O O O Si O O O Si O Si O Si Si O Si O Si Si O O Si O O O O O O O Si O Si O O O O O O O O O O Hf O O O O O O Hf Hf O Hf Hf Hf Hf O Hf O O Hf Hf Hf O O O O O O Hf Hf O O O O O O O Hf O O Hf O O O O O Hf O Hf O O O O O O O Hf O Hf O Hf Hf O O O Hf O Hf Hf Rb O O La La Rb O La O La La La O O O O O O", "tags": "111001111100101010001101100110101000101010111000011100101001101101110101111211211211111112111211211121221121112122111221211122121221121121112211111111111111111111", "positions_angstrom": [[1.102, 9.723, 12.446], [4.925, 4.506, 10.341], [2.742, 5.915, 12.563], [3.596, 3.694, 6.395], [5.059, 10.08, 8.215], [0.74, 7.551, 19.217], [2.286, 4.638, 13.504], [1.603, 8.333, 11.683], [0.836, 5.093, 14.119], [2.52, 7.009, 11.339], [6.963, 6.134, 7.982], [6.933, 4.547, 8.273], [9.198, 10.081, 10.648], [4.485, 0.013, 5.005], [5.838, 3.391, 12.722], [4.47, 0.942, 7.519], [1.964, 0.58, 12.107], [0.477, 1.61, 7.662], [4.698, 9.013, 7.067], [1.615, 8.083, 6.854], [0.415, 4.634, 11.339], [10.188, 5.817, 9.112], [4.222, 6.594, 6.348], [3.929, 2.158, 11.392], [8.387, 3.277, 10.874], [10.227, 4.294, 7.004], [6.672, 10.283, 8.382], [4.828, 8.991, 11.125], [2.054, 3.171, 12.834], [5.058, 1.201, 6.002], [7.959, 6.471, 11.799], [3.952, 9.093, 5.604], [10.17, 0.104, 9.505], [4.401, 7.62, 5.067], [2.312, 8.982, 5.645], [0.42, 6.954, 6.782], [3.395, 4.404, 14.675], [8.428, 6.353, 7.28], [5.455, 3.941, 8.879], [5.656, 6.439, 7.09], [8.716, 8.594, 10.3], [4.059, 3.789, 7.943], [2.917, 1.79, 12.637], [3.704, 1.554, 14.053], [7.776, 2.159, 9.982], [4.502, 2.638, 5.551], [7.608, 0.792, 7.483], [0.862, 3.185, 7.479], [8.03, 2.126, 8.354], [7.539, 7.551, 10.71], [2.052, 6.18, 10.045], [0.895, 5.025, 9.885], [9.959, 5.845, 7.521], [2.048, 3.235, 6.379], [7.969, 0.688, 10.718], [10.395, 0.1, 7.916], [6.872, 6.962, 9.348], [1.39, 3.783, 8.906], [3.802, 5.15, 5.747], [4.536, 9.749, 9.697], [4.512, 9.775, 12.464], [8.996, 0.065, 7.054], [0.894, 5.321, 16.769], [5.169, 3.161, 11.294], [0.916, 9.347, 7.655], [0.641, 6.148, 15.381], [6.051, 2.528, 9.881], [6.387, 8.54, 11.321], [6.688, 1.162, 6.167], [4.006, 7.581, 11.052], [2.917, 7.122, 7.263], [1.058, 8.589, 20.446], [3.803, 7.401, 21.637], [2.711, 3.93, 17.985], [6.821, 9.698, 18.673], [6.686, 0.365, 24.995], [9.161, 2.502, 16.221], [9.181, 2.668, 20.176], [8.616, 6.142, 23.355], [1.882, 7.2, 15.383], [5.644, 1.355, 19.243], [9.88, 4.101, 22.614], [7.452, 7.752, 17.305], [5.122, 6.504, 20.473], [2.41, 10.053, 19.172], [6.478, 8.336, 20.844], [5.527, 10.121, 20.251], [0.698, 4.27, 18.52], [0.133, 2.491, 21.697], [5.214, 5.942, 23.865], [9.091, 7.611, 21.185], [5.5, 2.562, 22.172], [5.676, 10.206, 16.169], [3.527, 9.533, 23.823], [5.593, 8.516, 17.364], [10.308, 6.081, 22.022], [7.553, 7.72, 22.649], [1.268, 3.663, 20.404], [9.724, 6.898, 15.32], [5.936, 4.868, 15.407], [6.598, 4.943, 24.839], [1.996, 7.808, 18.235], [0.318, 7.642, 23.119], [5.446, 9.984, 23.805], [4.344, 3.013, 19.051], [0.27, 2.465, 17.747], [7.36, 2.808, 22.905], [6.258, 6.105, 22.141], [3.828, 2.432, 20.958], [3.903, 4.916, 20.104], [1.938, 2.605, 22.74], [8.331, 1.276, 17.711], [2.69, 0.676, 22.568], [6.012, 8.012, 23.975], [4.626, 2.357, 16.648], [8.084, 8.113, 19.294], [7.051, 2.129, 15.52], [6.332, 0.397, 22.188], [4.572, 4.228, 22.842], [4.298, 9.354, 18.784], [3.46, 6.673, 24.367], [2.818, 4.185, 21.696], [6.368, 3.553, 18.033], [9.796, 0.934, 19.125], [8.495, 9.399, 23.266], [9.839, 0.933, 22.71], [3.57, 10.278, 20.991], [8.851, 2.529, 24.944], [10.301, 1.16, 15.448], [1.787, 5.768, 22.332], [4.407, 1.419, 23.391], [7.669, 4.038, 19.425], [10.029, 10.034, 12.045], [8.128, 1.057, 23.826], [9.095, 4.287, 17.882], [10.168, 9.465, 21.904], [8.253, 4.184, 24.04], [6.117, 3.599, 20.565], [0.883, 0.784, 20.642], [8.982, 9.938, 20.169], [2.41, 7.8, 23.123], [1.405, 9.732, 22.871], [6.321, 1.23, 17.285], [5.303, 3.15, 14.888], [5.486, 6.333, 13.16], [1.269, 9.476, 14.002], [8.945, 4.028, 14.962], [2.223, 1.843, 16.445], [3.414, 6.0, 16.86], [7.365, 10.488, 13.621], [0.445, 6.035, 19.816], [7.858, 5.66, 16.427], [9.873, 7.887, 18.379], [9.123, 4.615, 12.617], [0.361, 9.153, 16.169], [3.65, 9.382, 14.635], [5.024, 6.84, 18.456], [0.62, 10.341, 18.16], [4.729, 7.649, 15.766], [7.48, 6.034, 19.544], [2.527, 10.099, 16.428], [3.01, 1.382, 18.633]]}, "structure_after_r2SCAN": {"cell_angstrom": [10.5, 10.5, 30.0], "elements": "Si O O Si Si Si Si O O Si Si O Si O O O O O O Si O O Si O O O O Si O Si O Si O O O O O O Si O O O Si O Si O Si Si O Si O Si Si O O Si O O O O O O O Si O Si O O O O O O O O O O Hf O O O O O O Hf Hf O Hf Hf Hf Hf O Hf O O Hf Hf Hf O O O O O O Hf Hf O O O O O O O Hf O O Hf O O O O O Hf O Hf O O O O O O O Hf O Hf O Hf Hf O O O Hf O Hf Hf Rb O O La La Rb O La O La La La O O O O O O", "tags": "111001111100101010001101100110101000101010111000011100101001101101110101111211211211111112111211211121221121112122111221211122121221121121112211111111111111111111", "positions_angstrom": [[0.982, 9.763, 12.366], [4.896, 4.532, 10.311], [2.607, 5.963, 12.537], [3.596, 3.694, 6.395], [5.059, 10.08, 8.215], [0.354, 7.598, 19.081], [2.097, 4.659, 13.412], [1.478, 8.362, 11.618], [0.631, 5.078, 14.018], [2.427, 7.051, 11.313], [6.963, 6.134, 7.982], [6.933, 4.547, 8.273], [9.111, 10.094, 10.606], [4.485, 0.013, 5.005], [5.675, 3.387, 12.702], [4.47, 0.942, 7.519], [1.842, 0.604, 11.959], [0.477, 1.61, 7.662], [4.698, 9.013, 7.067], [1.615, 8.083, 6.854], [0.358, 4.683, 11.315], [10.18, 5.825, 9.099], [4.222, 6.594, 6.348], [3.815, 2.176, 11.278], [8.281, 3.307, 10.856], [10.227, 4.294, 7.004], [6.672, 10.283, 8.382], [4.749, 9.042, 11.112], [1.924, 3.21, 12.687], [5.058, 1.201, 6.002], [7.847, 6.526, 11.779], [3.952, 9.093, 5.604], [10.131, 0.102, 9.493], [4.401, 7.62, 5.067], [2.312, 8.982, 5.645], [0.42, 6.954, 6.782], [3.148, 4.411, 14.624], [8.428, 6.353, 7.28], [5.449, 3.951, 8.874], [5.656, 6.439, 7.09], [8.635, 8.614, 10.232], [4.059, 3.789, 7.943], [2.774, 1.825, 12.51], [3.505, 1.599, 13.948], [7.709, 2.176, 9.966], [4.502, 2.638, 5.551], [7.608, 0.792, 7.483], [0.862, 3.185, 7.479], [8.03, 2.126, 8.354], [7.453, 7.598, 10.685], [2.032, 6.2, 10.004], [0.882, 5.034, 9.877], [9.959, 5.845, 7.521], [2.048, 3.235, 6.379], [7.896, 0.706, 10.68], [10.395, 0.1, 7.916], [6.82, 6.979, 9.323], [1.39, 3.783, 8.906], [3.802, 5.15, 5.747], [4.475, 9.76, 9.663], [4.444, 9.882, 12.41], [8.996, 0.065, 7.054], [0.49, 5.401, 16.65], [5.061, 3.174, 11.258], [0.916, 9.347, 7.655], [0.334, 6.178, 15.228], [5.987, 2.53, 9.838], [6.306, 8.59, 11.276], [6.688, 1.162, 6.167], [3.913, 7.64, 11.072], [2.917, 7.122, 7.263], [0.663, 8.653, 20.297], [3.405, 7.454, 21.486], [2.321, 3.98, 17.827], [6.433, 9.787, 18.542], [6.264, 0.44, 24.847], [8.809, 2.492, 16.096], [8.791, 2.728, 20.035], [8.194, 6.216, 23.207], [1.553, 7.241, 15.249], [5.245, 1.418, 19.172], [9.458, 4.176, 22.465], [7.108, 7.843, 17.156], [4.723, 6.548, 20.336], [2.062, 10.089, 19.006], [6.086, 8.387, 20.689], [5.125, 10.173, 20.137], [0.314, 4.313, 18.384], [-0.283, 2.568, 21.572], [4.792, 6.016, 23.716], [8.678, 7.679, 21.042], [5.071, 2.647, 22.022], [5.332, 10.266, 16.064], [3.105, 9.608, 23.675], [5.247, 8.563, 17.237], [9.885, 6.154, 21.887], [7.131, 7.794, 22.5], [0.863, 3.717, 20.258], [9.412, 6.902, 15.041], [5.707, 4.906, 15.335], [6.176, 5.018, 24.69], [1.622, 7.827, 18.104], [-0.104, 7.717, 22.971], [5.024, 10.059, 23.656], [3.958, 3.078, 18.915], [-0.08, 2.506, 17.584], [6.938, 2.883, 22.757], [5.848, 6.168, 21.995], [3.407, 2.515, 20.817], [3.469, 4.992, 19.945], [1.516, 2.68, 22.591], [7.99, 1.303, 17.62], [2.268, 0.751, 22.419], [5.59, 8.087, 23.827], [4.289, 2.398, 16.58], [7.717, 8.192, 19.154], [6.741, 2.142, 15.452], [5.91, 0.472, 22.039], [4.15, 4.303, 22.693], [3.935, 9.387, 18.657], [3.038, 6.748, 24.218], [2.395, 4.266, 21.55], [6.038, 3.537, 17.919], [9.472, 0.988, 19.001], [8.073, 9.474, 23.118], [9.417, 1.008, 22.562], [3.165, 10.345, 20.846], [8.429, 2.604, 24.796], [9.881, 1.101, 15.314], [1.365, 5.842, 22.184], [3.985, 1.494, 23.243], [7.294, 4.088, 19.316], [9.904, 10.05, 12.009], [7.706, 1.132, 23.677], [8.726, 4.299, 17.764], [9.751, 9.533, 21.772], [7.831, 4.259, 23.892], [5.693, 3.727, 20.422], [0.483, 0.87, 20.513], [8.607, 9.999, 20.009], [1.988, 7.875, 22.974], [0.983, 9.806, 22.723], [5.995, 1.256, 17.252], [5.042, 3.189, 14.858], [5.358, 6.396, 13.158], [1.133, 9.585, 13.924], [8.693, 4.03, 14.841], [1.897, 1.891, 16.336], [3.043, 6.078, 16.781], [7.196, 10.57, 13.565], [0.041, 6.092, 19.678], [7.612, 5.742, 16.338], [9.502, 7.942, 18.221], [9.004, 4.678, 12.592], [0.086, 9.181, 16.04], [3.464, 9.513, 14.562], [4.668, 6.895, 18.317], [0.265, 10.385, 18.013], [4.419, 7.692, 15.636], [7.143, 6.092, 19.369], [2.242, 10.129, 16.395], [2.63, 1.437, 18.514]]}, "run_times": ["melt and quench of 2 cells with the learned potential PET-MAD, 64 runs (162 atoms): 1,971 to 5,144 s each on 4 vCPUs (AMD EPYC, Intel Xeon).", "r²SCAN relaxation, 126 runs (162 atoms): 99 to 1,410 s each on 16 vCPUs (AMD EPYC, Intel Xeon).", "HSE06 single point, 4 runs (162 atoms): 381 to 1,614 s each on 16 vCPUs (AMD EPYC, Intel Xeon)."]}